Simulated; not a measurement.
{"formula": "Yb2CdS4", "space_group": "Fd-3m", "property": "a calculation that gave no result", "of": "relaxed structure and ground state", "method": {"name": "r²SCAN", "program": "VASP 6.6.1", "in_general": "The crystal is relaxed with density functional theory in VASP, a plane-wave PAW code, using r²SCAN, a meta-GGA functional, with spin. DFT starts from a learned potential's guess (PET-MAD or PET-OMat) where that lies near the starting structure, and from the starting structure too where the guess goes far. A few collinear magnetic orders are tried wherever a moment survives, and the relaxation keeps the starting symmetry unless such an order lowers it. All this is at 0 K, for perfectly ordered crystals, without zero-point energy, spin–orbit coupling, a Hubbard U or long-range dispersion forces. VASP gives the energies, forces and stresses, and our own optimiser moves the atoms and the cell, with the stress corrected for the finite cutoff."}, "notes": ["Its times may leave out other runs that it had begun."], "structure": {"relaxed_in": null, "starting_structure": "a calculated one from the Materials Project", "before_relaxation": {"space_group": "Fd-3m", "origin_choice": 2, "cell": {"a": 11.348}, "sites": [["Yb", "16c", 0, 0, 0], ["Cd", "8b", 0.375, 0.375, 0.375], ["S", "32e", 0.2451, 0.2451, 0.2451]]}}, "notes_on_the_results": {"notes": ["It was stopped before it finished."]}, "run_times": {"this_calculation": ["VASP, r²SCAN single point, 14 runs (14 atoms, light settings): from 4.7 min (4×4×4 k-mesh) to 4.4 h (3×3×3 k-mesh, spin-polarised) on 4 vCPUs (AMD EPYC), summing to 23 h.", "VASP, r²SCAN single point, 4 runs (spin-polarised): from 19 min (14 atoms, 5×5×5 k-mesh) to 3.7 h (28 atoms, 32 k-points, light settings) on 16 vCPUs (AMD EPYC), summing to 9.2 h.", "The learned potential PET-OMat, finite-difference Hessian to precondition DFT's relaxation, 4 runs: from 8 s to 13 s (both of those: 14 atoms) on 4 vCPUs, summing to 38 s.", "VASP, r²SCAN relaxation, 2 runs (14 atoms, spin-polarised): 71 min (5×5×5 k-mesh, 3 steps) and 2.3 h (4×4×4 k-mesh, 13 steps) on 16 vCPUs (AMD EPYC).", "VASP, r²SCAN relaxation, unfinished, 2 runs (spin-polarised): 6.0 h (28 atoms, 36 k-points) and 6.0 h (14 atoms, 75 k-points) on 16 vCPUs.", "VASP, r²SCAN single point, unfinished (28 atoms, 64 k-points, spin-polarised): 6.0 h on 16 vCPUs (Intel Xeon).", "Together these used 582 vCPU-hours."]}}